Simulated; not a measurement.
{"formula": "In4AsP3", "space_group": "P-43m", "property": "a dopant's or impurity's charge states, levels and formation energy", "of": {"defect": "Cl on P's site"}, "series": ["Guests on P's site in In4AsP3 (P-43m)", "Cl on P's site in different crystals"], "results": {"r²SCAN+rVV10": {"method": {"name": "r²SCAN+rVV10 supercell at one k-point, searched from several starting structures in PBEsol, corrected for its size, and set against HSE06's band edges, with the energies of the states that are stable or nearly so from a larger supercell of 96 atoms at four k-points", "program": "VASP 6.6.1 for the supercells and the alignment of the band edges, and our DFT code for the host's permittivities, gap in HSE06 and competing phases, with our own scripts for the search, the relaxations and the size correction", "known_error": "As it's run here, against 16 measured levels of s and p elements on a site (12 in Si or Ge), this method was 0.09 eV off on average, or 7% of the gap (34% at worst), where guessing mid-gap is 31% off. That passed our mark. It gave no value for 2 more. The tests of the method as it's run here weren't blind: the calculation, and our rules for which values count, were refined after results on those cases had been seen, though nothing was fitted to them. Formation energies were checked only for 8 interstitial 3d metals in Si, and were 0.43 eV (16%) from measured ones on average, and mostly too low.", "formation_energies": "They are VASP's, all lowered by 0.04 eV, which is our DFT code's difference from it on single points at a charge of +2, each with its own elements. That is because VASP's PAW files here are lighter."}, "values": {"host_band_gap_in_HSE06_eV": 1.15, "stable_charges": [2, 0], "transition_levels": [{"charges": "+2/0", "above_valence_band_eV": 0.98, "below_conduction_band_eV": 0.17}], "formation_energy_with_fermi_level_at_valence_band_top_eV": {"+2": -0.37, "0": 1.58}, "formation_energy_with_fermi_level_in_mid_gap_eV": 0.77, "growth_for_these_energies": {"favours_the_defect": "most", "chemical_potentials_from_elements_at_0_K_eV": {"Cl": -2.02, "P": -0.7}, "in_equilibrium_with": ["elemental In", "solid InP from the Materials Project", "solid In₇Cl₉ from the Materials Project"]}}, "bader_charges": {"method": "Bader's partition of r²SCAN+rVV10's density in our DFT code, on VASP's structures and spins, in units of e. They are usually much smaller than formal charges.", "by_the_cell's_charge": {"+2": {"guest": -0.69, "atom_that_it_replaces": -0.96, "nearest_neighbours": [{"element": "In", "count": 4, "mean_charge": 0.99, "in_the_perfect_crystal": 0.93}]}, "0": {"guest": -0.73, "atom_that_it_replaces": -0.96, "nearest_neighbours": [{"element": "In", "count": 3, "mean_charge": 0.91, "in_the_perfect_crystal": 0.94}]}}}, "second_code": {"method": "Our DFT code repeated the stable states in r²SCAN+rVV10 as single points on VASP's structures and spins, with its own PAW files and its own energies of the elements. It then searched each for a lower electronic state, with the spin free and the atoms held. The structures, the band edges, any change in a larger supercell and any hydrogen-like estimate are taken from the first calculation, so those aren't checked.", "levels_above_valence_band": {"(+2/0)": {"VASP_eV": 0.98, "dft_eV": 0.98, "difference_as_percent_of_the_gap": 0.6}}, "formation_energy_from_the_elements_in_mid_gap": {"VASP_eV": -0.5, "dft_eV": -0.54, "difference_as_percent": -7.8}, "search_by_charge": {"+2": "It found no state more than 0.05 eV lower.", "0": "It found no state more than 0.05 eV lower."}}, "g0w0": {"method": "Our DFT code ran G₀W₀ from r²SCAN, without spin–orbit coupling, on the host's own cell, with a k-mesh of 3×3×3, and on the defect's closed shells, with the supercell's 48 sites and one k-point. A closed shell's quasiparticle gives the level with the atoms held, and our own code corrects that for the cell's size, taking its charge as a point. VASP's energy of the relaxation that follows is added where an electron leaves, and subtracted where one arrives. A level that takes several electrons at once is the mean of its steps. These levels weren't converged in the cell's size or checked against measurements, and a d or f level can depend strongly on the functional from which G₀W₀ starts.", "host's_gap_eV": 1.13, "levels": {"(+2/0)": {"r²SCAN+rVV10's_level_as_percent_of_HSE06's_gap": 85, "G₀W₀'s_level_above_its_valence_band_eV": 1.01, "as_percent_of_its_gap": 89, "steps": [{"from_charge": 2, "to_charge": 1, "G₀W₀'s_level_with_the_atoms_held_eV": 1.75, "r²SCAN+rVV10's_relaxation_energy_eV": 0.24, "change_in_a_larger_supercell_eV": -0.05}, {"from_charge": 0, "to_charge": 1, "G₀W₀'s_level_with_the_atoms_held_eV": -0.04, "r²SCAN+rVV10's_relaxation_energy_eV": 0.58, "change_in_a_larger_supercell_eV": 0.01}]}}}}, "HSE06": {"method": {"name": "HSE06 supercell at one k-point, with the atoms relaxed from where r²SCAN+rVV10 left them after a search in PBEsol, and corrected for its size, with r²SCAN+rVV10's changes of energy in a larger supercell of 96 atoms at four k-points", "program": "Our DFT code, after the semilocal runs in VASP 6.6.1, with our own scripts for the search, the relaxations and the size correction", "known_error": "As it's run here, against 18 measured levels of s and p elements on a site (13 in Si or Ge), this method was 0.08 eV off on average, or 9% of the gap (36% at worst), and mostly too high, where guessing mid-gap is 32% off. That passed our mark. The tests of the method as it's run here weren't blind: the calculation, and our rules for which values count, were refined after results on those cases had been seen, though nothing was fitted to them."}, "values": {"host_band_gap_eV": 1.15, "stable_charges": [2, 0], "further_charges_may_be_stable": true, "transition_levels": [{"charges": "+2/0", "above_valence_band_eV": 1.07, "below_conduction_band_eV": 0.08}]}}, "DD-RSH-CAM": {"method": {"name": "DD-RSH-CAM supercell at one k-point, with the atoms relaxed from where r²SCAN+rVV10 left them after a search in PBEsol, and corrected for its size, with r²SCAN+rVV10's changes of energy in a larger supercell of 96 atoms at four k-points", "program": "Our DFT code, after the semilocal runs in VASP 6.6.1, with our own scripts for the search, the relaxations and the size correction", "known_error": "As it's run here, against 16 measured levels of s and p elements on a site (13 in Si or Ge), this method was 0.10 eV off on average, or 10% of the gap (42% at worst), and mostly too high, where guessing mid-gap is 31% off. That passed our mark. It gave no value for 2 more. The tests of the method as it's run here weren't blind: the calculation, and our rules for which values count, were refined after results on those cases had been seen, though nothing was fitted to them."}, "values": {"host_band_gap_eV": 1.18, "stable_charges": [2, 0], "further_charges_may_be_stable": true, "transition_levels": [{"charges": "+2/0", "above_valence_band_eV": 1.06, "below_conduction_band_eV": 0.12}]}}}, "agreement": "The functionals r²SCAN+rVV10, HSE06 and DD-RSH-CAM agree that this defect can turn positive (a donor level), and that it is stable at a charge of +2 and 0. A level counts here however deep it is, and needn't dope the crystal. Further charges may be stable in HSE06 and DD-RSH-CAM. The one level that can be compared is (+2/0): r²SCAN+rVV10, HSE06 and DD-RSH-CAM put it 85%, 93% and 90% of the way up their gaps, and differ by 8% of the gap. These results aren't independent: the hybrids start from r²SCAN+rVV10's structures and spins, or from each other's, and try no other charge, and r²SCAN+rVV10 takes HSE06's band edges.", "formation_energy_from_the_elements_in_mid_gap": {"about": "The guest comes from its element at 0 K, and any atom that it replaces returns to its own, so no compound limits their chemical potentials. The Fermi level is in the middle of HSE06's gap, and each method has its own lowest charge there. The elements have r²SCAN's structures and magnetic orders in each method, but for weak moments and moves worth under 0.05 eV, and any change that r²SCAN found in a larger supercell is added in each. Unless it's noted otherwise, the r²SCAN and rev-vdW-DF2 values are VASP's, shifted by our DFT code's difference from it on single points in r²SCAN. The HSE06 value comes from the same code and supercells as its levels, with no dispersion forces. The rev-vdW-DF2 value comes from single points in VASP on r²SCAN's structures and spins, at each charge within 0.5 eV of the lowest in r²SCAN. HSE06's and rev-vdW-DF2's formation energies haven't been checked against measurements.", "r²SCAN+rVV10": {"program": "VASP, shifted towards our DFT code", "charge": 2, "energy_eV": -0.54}, "HSE06": {"program": "our DFT code", "charge": 2, "energy_eV": -0.33, "by_charge_with_fermi_level_at_valence_band_top_eV": {"+2": -1.48, "0": 0.66}}, "rev-vdW-DF2": {"program": "VASP, shifted towards our DFT code", "charge": 2, "energy_eV": -0.5}, "agreement": {"on_the_sign": "they agree", "spread_eV": 0.21, "spread_as_percent_of_the_mean_size": 46}}, "explaining_quantities": {"about": "These are for the first supercell, and the charges that came out stable, except those whose energy is only an estimate. Each functional relaxes from the last one's structure, and stops once it's predicted to gain under 8 meV more (16 in r²SCAN, after its first step), so distances may be a few hundredths of an Å off its own minimum, or still the last one's. One k-point can split bonds that should be equal, by as much as 6% for a soft centre in a narrow gap, and so a splitting of that size doesn't show a real distortion. A guest's move off its site may be false too. Orbitals are Kohn–Sham ones at the supercell's one k-point, which misses the band edges, and count from that functional's own valence-band top with no correction for the cell's charge, so they aren't transition levels. The nearest atoms needn't all be bonded.", "host_band_edges_on_r²SCAN+rVV10's_structure_with_the_mean_potentials_aligned": {"r²SCAN+rVV10": {"valence_band_top_eV": 0.0, "conduction_band_bottom_eV": 0.81}, "HSE06": {"valence_band_top_eV": -0.21, "conduction_band_bottom_eV": 0.93}}, "host_static_permittivity_in_r²SCAN_principal_values": [13.2, 13.2, 13.2], "r²SCAN+rVV10": {"moments_and_shares": "within VASP's atomic spheres", "nearest_atoms_of_the_replaced_atom_Å": {"In": [2.56, 2.56, 2.56, 2.56]}, "by_charge": {"+2": {"nearest_atoms_Å": {"In": [2.84, 2.85, 2.88, 2.88]}, "guest_off_its_site_Å": 0.02, "largest_move_of_a_host_atom_Å": 0.32, "the_cell's_moment_μB": 0, "highest_filled_orbital": {"eV": -0.69, "percent_on_the_guest": 0}, "lowest_empty_orbital": {"eV": 1.68, "percent_on_the_guest": 6}}, "0": {"nearest_atoms_Å": {"In": [2.58, 2.58, 3.11, 3.21]}, "guest_off_its_site_Å": 1.07, "largest_move_of_a_host_atom_Å": 0.64, "the_cell's_moment_μB": 0, "highest_filled_orbital": {"eV": -0.02, "percent_on_the_guest": 9}, "lowest_empty_orbital": {"eV": 1.83, "percent_on_the_guest": 2}}}}, "HSE06": {"moments_and_shares": "Hirshfeld's and Voronoi's, in our DFT code", "nearest_atoms_of_the_replaced_atom_Å": {"In": [2.56, 2.56, 2.56, 2.56]}, "by_charge": {"+2": {"no_atom_moved_in_this_functional": true, "nearest_atoms_Å": {"In": [2.84, 2.85, 2.88, 2.88]}, "guest_off_its_site_Å": 0.02, "largest_move_of_a_host_atom_Å": 0.32, "the_cell's_moment_μB": 0, "highest_filled_orbital": {"eV": -0.74, "percent_on_the_guest": 0}, "lowest_empty_orbital": {"eV": 2.1, "percent_on_the_guest": 9}}, "0": {"nearest_atoms_Å": {"In": [2.57, 2.57, 3.14, 3.22]}, "guest_off_its_site_Å": 1.07, "largest_move_of_a_host_atom_Å": 0.63, "the_cell's_moment_μB": 0, "highest_filled_orbital": {"eV": -0.01, "percent_on_the_guest": 7}, "lowest_empty_orbital": {"eV": 2.24, "percent_on_the_guest": 3}}}}, "DD-RSH-CAM": {"moments_and_shares": "Hirshfeld's and Voronoi's, in our DFT code", "nearest_atoms_of_the_replaced_atom_Å": {"In": [2.56, 2.56, 2.56, 2.56]}, "by_charge": {"+2": {"no_atom_moved_in_this_functional": true, "nearest_atoms_Å": {"In": [2.84, 2.85, 2.88, 2.88]}, "guest_off_its_site_Å": 0.02, "largest_move_of_a_host_atom_Å": 0.32, "the_cell's_moment_μB": 0, "highest_filled_orbital": {"eV": -0.73, "percent_on_the_guest": 0}, "lowest_empty_orbital": {"eV": 2.14, "percent_on_the_guest": 9}}, "0": {"nearest_atoms_Å": {"In": [2.56, 2.56, 3.13, 3.21]}, "guest_off_its_site_Å": 1.07, "largest_move_of_a_host_atom_Å": 0.63, "the_cell's_moment_μB": 0, "highest_filled_orbital": {"eV": 0.01, "percent_on_the_guest": 7}, "lowest_empty_orbital": {"eV": 2.33, "percent_on_the_guest": 3}}}}}, "structure": {"host": {"relaxed_in": "r²SCAN+rVV10", "relaxed_by": "our DFT code", "cell": {"a": 5.934}, "sites": [["In", "4e", 0.2539, 0.2539, 0.2539], ["As", "1a", 0, 0, 0], ["P", "3c", 0, 0.5, 0.5]], "starting_structure": "an ordered model of a disordered alloy, made by putting other elements into a structure from the Materials Project or the Crystallography Open Database and relaxing it with the learned potential PET-OMat"}, "defect_in_r²SCAN+rVV10": {"supercell_vectors_Å": [[-5.934, -5.934, 5.934], [-5.934, 5.934, 5.934], [-5.934, 0.0, -11.868]], "the_16_nearest_atoms_from_the_guest_by_charge_Å": {"+2": [["In", -1.68, -1.61, 1.63], ["In", -1.69, 1.63, -1.62], ["In", 1.72, -1.63, -1.64], ["In", 1.72, 1.65, 1.63], ["As", 0.07, -2.95, 2.96], ["As", -0.05, -2.95, -2.96], ["As", 0.04, 2.98, -2.97], ["P", -2.99, -2.96, -0.03], ["As", -0.02, 2.98, 2.97], ["P", -2.99, -0.02, -2.97], ["P", -2.98, 0.05, 2.98], ["P", 3.01, -2.96, 0.04], ["P", -2.99, 2.99, 0.05], ["P", 3.01, -0.02, 2.98], ["P", 3.01, 0.05, -2.99], ["P", 3.01, 2.99, -0.05]], "0": [["In", 0.83, -1.65, -1.8], ["In", 0.89, 1.79, 1.62], ["In", -2.79, -0.99, 0.97], ["In", -2.8, 1.11, -1.11], ["P", 2.05, 0.04, 2.98], ["P", 2.06, -3.0, -0.09], ["P", 2.04, 0.1, -3.12], ["P", 2.03, 3.14, -0.15], ["As", -1.18, -2.65, 2.62], ["In", 3.42, -1.36, 1.33], ["As", -1.25, 2.78, -2.75], ["In", 3.47, 1.64, -1.66], ["As", -1.19, -2.83, -2.94], ["As", -1.06, 2.99, 2.85], ["In", 0.41, -4.32, 1.38], ["In", 0.43, -1.45, 4.3]]}}}, "notes": {"on all the methods": ["Charges from +4 to −4 were calculated, in a supercell of 48 atoms whose images lie 10.3 Å apart. There, at one mean-value k-point, away from Γ, VASP relaxed 68 defect structures with PBEsol, and then, with r²SCAN+rVV10, the best at each charge that the defect held. A relaxation stops, often at its first step in the second functional, once it is predicted to gain under 4 meV more in the first or 8 meV in the second (16 after its first step), and that gain is counted. One that runs out of steps may have up to 50 meV left. The size correction (after Kumagai and Oba) uses a static permittivity of 13.2. Of the structures in PBEsol, 28 began from random distortions, at charges of +2, +1 and 0. Where PBEsol left other forms near the best there, the lowest few were relaxed in r²SCAN+rVV10 too. Last, six in PBEsol began from the best structure of a nearby charge. That stage found no clearly lower state that is counted. Since the first supercell's size can decide between close structures, one more of them, at a charge of 0, was relaxed in r²SCAN+rVV10 in a larger one too. No clearly lower state came of that.", "Only the nearest neighbours are listed, so longer bonds may be left out.", "Every value leaves out spin–orbit coupling, which in r²SCAN+rVV10 narrows the host's gap by 0.05 eV (6%).", "The host was relaxed with its symmetry kept. On a coarser k-mesh that both codes took, VASP's gap with the supercell's PAW files differs from our DFT code's in HSE06 by −0.004 eV (−0.3%), and in DD-RSH-CAM by −0.033 eV (−2.8%).", "DD-RSH-CAM's share of exact exchange comes from the electronic permittivity in r²SCAN, and wasn't made self-consistent. Fitted to the screening in the random-phase approximation on r²SCAN's bands, its inverse range is 1.20 Å⁻¹.", "The search can still miss a lower structure. In 91 settled defects of a random sample, twelve further random starting structures at each charge that they held lowered the least energy at some Fermi level by over 0.1 eV in 11, in r²SCAN's first supercell. The median of those falls was 0.4 eV (17% of the gap), and the largest 1.9 eV. Counting unstable charges too, 27 of 424 states fell by over 0.1 eV. This record's values include no such further random structures.", "To scale any error here, 0.1 eV is 8.7% of this crystal's gap in HSE06. The tests and other runs of ours that the methods' notes cite mostly used earlier builds of the programs."], "on r²SCAN+rVV10": ["Aligned by the mean electrostatic potential, HSE06's valence-band top lies 0.21 eV below r²SCAN+rVV10's, and its conduction-band bottom 0.12 eV above r²SCAN+rVV10's, whose gap is 0.81 eV with the supercell's settings. Unless it is said below, a deep level stays put while those edges move, so its depth changes by that edge's shift.", "With r²SCAN+rVV10, VASP also relaxed the states that are stable or nearly so in a larger supercell, of 96 atoms whose images lie 14.5 Å apart, and corrected them likewise. That changed their energies by −0.03 eV at +2, −0.09 eV at +1 and −0.07 eV at 0. In that cell they and the perfect crystal were last relaxed with four k-points in place of one, which by itself changed their energies by up to 0.05 eV. The results include those changes, while the structures are the first cell's. Any other charge takes the change of the nearest one that was repeated. Counting from the valence-band top, the first cell alone gave (+2/0) at 1.00 eV.", "The level (+2/0) takes more than one electron at once (negative U), and there the charge +1 lies 0.14 eV higher by a hydrogen-like estimate.", "At a charge of +2, it has 4 In at 2.84 to 2.88 Å, where P had 4 In at 2.56 Å. At a charge of 0, it has 3 In at 2.58 to 3.11 Å, where P had 4 In at 2.56 Å (of which 1 In is now 3.21 Å away), and lies 1.1 Å off the site.", "These energies put the crystal 4 meV per atom above its competing phases of other formulas, which is within the functional's error, so it is taken as level with them, which narrows the chemical potentials' range or fixes them.", "With the Fermi level at the valence-band top, the formation energy is 3.37 eV at a charge of +4, 3.74 eV at −1, 5.85 eV at −2, 8.17 eV at −3 and 10.60 eV at −4. By these runs those charges are never stable, and in a larger cell the defect may not keep them.", "Cl₂ is taken as no richer than at 1000 K and 1 bar, and all else is at 0 K. With the Fermi level less than 0.19 eV above the valence-band top its energy is below zero, so it would form until it had pushed the Fermi level back.", "The chemical potentials rest on energies at 0 K in r²SCAN+rVV10, by our DFT code, of the elements, the host and any competing phases, each relaxed within its symmetry and searched for lower magnetic states in small cells. Those phases were picked from lists of known and predicted crystals by earlier calculations and learned potentials' estimates, so one may have been missed. Unmeasured cells that seem to be only the host with a little of the guest weren't counted."], "on HSE06": ["Our DFT code then relaxed the perfect cell and eight of the defect's structures in HSE06, on the same lattice but without dispersion forces. The perfect cell's atoms hardly moved. The valence-band top and the gap of 1.15 eV are HSE06's by our DFT code for the crystal's own cell, whose atoms were relaxed likewise, but on a k-mesh and with its symmetry kept. That hardly changed the gap.", "At each structure's end our DFT code searched for a lower electronic state, with the net spin free. The atoms were held in that search, so it can miss a state that is lower only once they have moved. For the states that count it found none more than 0.03 eV lower.", "With r²SCAN+rVV10, VASP also relaxed the states that are stable or nearly so in a larger supercell, of 96 atoms whose images lie 14.5 Å apart, and corrected them likewise. That changed their energies by −0.03 eV at +2, −0.09 eV at +1 and −0.07 eV at 0. In that cell they and the perfect crystal were last relaxed with four k-points in place of one, which by itself changed their energies by up to 0.05 eV. HSE06 wasn't run in that cell, and its energies at those charges are given the same changes. Any other charge takes the change of the nearest one that was repeated.", "As the Fermi level rises through the gap, the defect's charge goes from +2 to 0. (+2/0) lies 1.07 eV above the valence-band top and 0.08 eV below the conduction-band bottom. It takes more than one electron at once, but there the charge +1 lies 0.05 eV higher by a hydrogen-like estimate, so near that a negative U isn't shown. No negative state was found to be stable in the gap.", "Counting from the valence-band top, the study from r²SCAN+rVV10's energies, in the same gap, has (+2/0) at 0.98 eV.", "At a charge of +2, it has 4 In at 2.84 to 2.88 Å, where P had 4 In at 2.56 Å. At a charge of 0, it has 2 In at 2.57 Å, where P had 4 In at 2.56 Å (of which 2 In are now 3.14 to 3.22 Å away), and lies 1.1 Å off the site.", "The defect's own relaxation in HSE06 gained 0.02 eV at +4, 0.00 eV at +2, 0.02 eV at +1, 0.01 eV at 0, 0.01 eV at −1, 0.01 eV at −2, 0.01 eV at −3 and 0.02 eV at −4."], "on DD-RSH-CAM": ["Our DFT code then relaxed the perfect cell and eight of the defect's structures in DD-RSH-CAM, on the same lattice but without dispersion forces. The perfect cell's atoms hardly moved. The valence-band top and the gap of 1.18 eV are DD-RSH-CAM's by our DFT code for the crystal's own cell, whose atoms were relaxed likewise, but on a k-mesh and with its symmetry kept. That hardly changed the gap. DD-RSH-CAM's share of exact exchange falls from 100% at short range to 10% at long range, which is the inverse of the crystal's electronic permittivity, and is half way between at 0.4 Å.", "At each structure's end our DFT code searched for a lower electronic state, with the net spin free. The atoms were held in that search, so it can miss a state that is lower only once they have moved. For the states that count it found none more than 0.03 eV lower.", "With r²SCAN+rVV10, VASP also relaxed the states that are stable or nearly so in a larger supercell, of 96 atoms whose images lie 14.5 Å apart, and corrected them likewise. That changed their energies by −0.03 eV at +2, −0.09 eV at +1 and −0.07 eV at 0. In that cell they and the perfect crystal were last relaxed with four k-points in place of one, which by itself changed their energies by up to 0.05 eV. DD-RSH-CAM wasn't run in that cell, and its energies at those charges are given the same changes. Any other charge takes the change of the nearest one that was repeated.", "As the Fermi level rises through the gap, the defect's charge goes from +2 to 0. (+2/0) lies 1.06 eV above the valence-band top and 0.12 eV below the conduction-band bottom. It takes more than one electron at once, but there the charge +1 lies 0.09 eV higher by a hydrogen-like estimate, so near that a negative U isn't shown. No negative state was found to be stable in the gap.", "Counting from the valence-band top, the study from r²SCAN+rVV10's energies, in HSE06's gap of 1.1 eV, has (+2/0) at 0.98 eV. That puts (+2/0) 0.17 eV below HSE06's conduction-band bottom.", "At a charge of +2, it has 4 In at 2.84 to 2.88 Å, where P had 4 In at 2.56 Å. At a charge of 0, it has 2 In at 2.56 Å, where P had 4 In at 2.56 Å (of which 2 In are now 3.13 to 3.21 Å away), and lies 1.1 Å off the site.", "The defect's own relaxation in DD-RSH-CAM gained 0.01 eV at +4, 0.00 eV at +2, 0.01 eV at +1, 0.01 eV at 0, 0.01 eV at −1, 0.01 eV at −2, 0.01 eV at −3 and 0.01 eV at −4."]}, "run_times": ["HSE06 single point, with a search for lower states, in our DFT code (48 atoms): 453 s on 8 vCPUs (Intel Xeon).", "HSE06 relaxation, with a search for lower states, in our DFT code, 9 runs (48 atoms): 288 to 2,076 s each on 8 vCPUs (Intel Xeon).", "HSE06 band edges of the host in our DFT code, 2 runs (8 atoms): 13 to 15 s each on 16 vCPUs (Intel Xeon).", "HSE06 relaxation of the host's own cell in our DFT code (8 atoms): 31 s on 8 vCPUs (Intel Xeon).", "DD-RSH-CAM single point, with a search for lower states, in our DFT code (48 atoms): 607 s on 8 vCPUs (Intel Xeon).", "DD-RSH-CAM relaxation, with a search for lower states, in our DFT code, 9 runs (48 atoms): 231 to 2,236 s each on 8 vCPUs (AMD EPYC, Intel Xeon).", "DD-RSH-CAM band edges of the host in our DFT code, 2 runs (8 atoms): 23 to 30 s each on 16 vCPUs (Intel Xeon).", "DD-RSH-CAM relaxation of the host's own cell in our DFT code (8 atoms): 18 s on 8 vCPUs (AMD EPYC).", "HSE06 single point of a reference in our DFT code, 2 runs (2 to 4 atoms): 5 to 16 s each on 8 vCPUs (AMD EPYC).", "r²SCAN+rVV10 single point, with a search for lower states, in our DFT code, 3 runs (48 atoms): 34 to 103 s each on 8 vCPUs (AMD EPYC, Intel Xeon).", "r²SCAN+rVV10 single point of a reference in our DFT code, 2 runs (2 to 4 atoms): 3 to 6 s each on 8 vCPUs (AMD EPYC, Intel Xeon).", "G₀W₀ of the host in our DFT code (8 atoms): 25 s on 16 vCPUs (Intel Xeon).", "G₀W₀ of a doped supercell in our DFT code, 2 runs (48 atoms): 493 to 560 s each on 16 vCPUs (Intel Xeon)."]}